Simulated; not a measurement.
{"formula": "YMg4Rh", "space_group": "Pmma", "property": "optical response and colour of a metal", "method": {"name": "r²SCAN", "program": "dft", "known_error": "In our tests on 21 metals, its reflectance near 633 nm missed the measured one by 4 percentage points in the median, but by 19 to 28 in copper, TiN and AuAl₂, and in an earlier test by 38 in VN."}, "notes": ["The spectrum is that of independent particles, without local fields or spin–orbit coupling. The free electrons' damping isn't calculated, but taken as 0.1 eV. The transitions between bands are smeared by 0.1 eV, and their lifetimes, which would smooth peaks and dips, are left out.", "A reflectance is a flat surface's at normal incidence, and the colour is that of its mirror reflection in daylight. They and ε are means over polarisations. The film is free-standing and has that mean ε, and the sunlight is AM1.5G. The sphere is far smaller than the wavelength, and a value for a range is a mean over photon energy.", "The lowest plasmon is taken as the first energy at which ε₁ rises through zero with an ε₂ under 2, or under 5 if that zero is sharp. The strongest peak of energy loss can lie far higher. Over 8 eV ε₁ often grazes zero, so the plasmon can be many eV wide, and another zero could have counted. Its energy hasn't been tested against measurement."], "structure": {"cell": {"a": 8.432, "b": 4.267, "c": 7.345}, "sites": [["Y", "2e", 0.25, 0, 0.4108], ["Mg", "2a", 0, 0, 0], ["Mg", "2f", 0.25, 0.5, 0.0422], ["Mg", "4j", 0.0641, 0.5, 0.6966], ["Rh", "2e", 0.25, 0, 0.7828]], "relaxed_in": "r²SCAN", "starting_structure": "a calculated one from the Alexandria database"}, "values": {"unscreened_plasma_energy_of_free_electrons_eV": 3.71, "least_unscreened_plasma_energy_over_polarisations_eV": 2.64, "polarisation_of_plasmon_and_onset": "along b", "lowest_plasmon_eV": 11.0, "interband_onset_eV": null, "reflectance_percent": {"450 nm": 54, "550 nm": 61, "633 nm": 63, "650 nm": 64}, "permittivity_at_633_nm": {"ε1": -8.6, "ε2": 14}, "interband_ε2": {"0.5 eV": 95, "0.75 eV": 61, "1 eV": 43, "1.25 eV": 26, "1.5 eV": 18, "2 eV": 14, "3 eV": 9.8, "5 eV": 4.0}, "plasmonic_quality_−ε1/ε2_at_633_nm": 0.61, "colour_CIELAB": {"L*": 82, "a*": 1, "b*": 5, "C*": 6}, "sunlight_absorbed_by_an_opaque_piece_percent": 34, "daylight_through_a_10_nm_film_percent": 33, "width_of_hyperbolic_range_eV": 0.0, "absorption_of_a_small_sphere_in_water_um2_per_um3": {"400 to 700 nm": 22, "700 to 1350 nm": 5.0}, "mean_interband_ε2_from_800_to_2500_nm": 45}, "ground_state": {"method": "r²SCAN", "program": "dft", "energy_above_hull_meV_per_atom": 32, "magnetic_order": "none"}, "notes_on_the_results": {"notes": ["The free electrons' plasma energy is 3.71 eV (3.9 along a, 4.3 along b and 2.6 along c). The plasmon is given for light polarised along b, where the crystal conducts best. With the transitions between bands, the lowest plasmon lies at 11.00 eV, where that polarisation's ε₁ rises through zero and ε₂, with the free electrons' part, is 0.62.", "For light polarised along b, the ε₂ of the transitions between bands is already over 1 at 0.3 eV, the lowest energy that is looked at, so no onset is given. A clear window, in which it stays under 1 just above the plasmon, is looked for only where the plasmon lies under 5 eV.", "At 633 nm, depending on the polarisation, it reflects 61% along a, 67% along b and 60% along c, a contrast of 6 points by the unrounded values.", "The absorption of a small sphere of it in water has no strong, clear peak between 0.5 and 5 eV, but rises to 133 μm² per μm³ by 5 eV. The sphere's plasmon needs ε₁ near −3.5 and a small ε₂.", "From 0.42 eV to 0.72 eV, ε₁ is negative for one polarisation and positive for another. But to count as hyperbolic it has to be larger in size than ε₂ in both, and no such range is 0.05 eV wide. Within that stretch it comes nearest at 0.52 eV, where ε is −59 + 112i along a, −57 + 105i along b and 9.0 + 92i along c."]}, "run_times": {"this_property": ["r²SCAN single point with independent-particle optics (12 atoms, 250 k-points, 166 bands, k·p interpolation between the k-points): 2.0 min on 4 vCPUs (AMD EPYC)."]}}